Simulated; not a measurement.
{"formula": "InSnSb", "space_group": "P3m1", "property": "Mössbauer parameters", "of": {"nucleus": "119Sn"}, "method": {"name": "r²SCAN+rVV10", "program": "dft", "known_error": "In our tests its isomer shifts missed 27 measured ones by 0.12 mm/s on average, and its splittings were typically a quarter off, and too large for tin(II)."}, "notes": ["The parameters are for atoms at rest. Velocities are for the γ ray of 23.87 keV. The splitting has the sign of eQVzz, for the excited level's tabulated quadrupole moment Q of −132 mb (Stone, IAEA, INDC(NDS)-0833, 2021).", "The isomer shift is against CaSnO₃ or SnO₂, from the density at the nucleus by a straight line that is fitted to the measured shifts of 27 sites. How well it ranks similar crystals hasn't been tested.", "Spin–orbit coupling is left out, which can move the gradients at and beside In, Sn and Sb. In our tests it moved some heavy elements' by next to nothing, and Bi's in Bi₂Se₃ by over half."], "values": {"sites": {"Sn": {"isomer_shift_mm_per_s": 2.53, "quadrupole_splitting_mm_per_s": 0.24, "Vzz_1e21_V_per_m2": -2.92, "asymmetry": 0, "Vzz_axis": "along c"}}}, "structure": {"cell": {"a": 4.281, "c": 5.438}, "sites": [["In", "1a", 0, 0, 0], ["Sn", "1b", "1/3", "2/3", 0.3588], ["Sb", "1c", "2/3", "1/3", 0.6628]], "relaxed_in": "r²SCAN+rVV10", "starting_structure": "a calculated one from the Alexandria database"}, "ground_state": {"method": "r²SCAN+rVV10", "program": "dft", "energy_above_hull_meV_per_atom": 110, "magnetic_order": "none"}, "notes_on_the_results": {"notes": ["By Löwdin's projections, Sn's valence shell holds 1.53 s and 2.39 p electrons, of which the p orbital along the axis of Vzz holds 0.82 electrons, and the two across it 0.78 each on average. These counts move charge from anions to cations, so they compare only between sites with like neighbours, and to about 0.03 electron. In our tests an imbalance of under 0.2 electron followed the gradient poorly. In a few test crystals an s electron was worth about +3.6 mm/s of shift, and a p electron −0.4."]}, "run_times": {"this_property": ["r²SCAN+rVV10 single point with electric field gradients, 2 runs (3 atoms): 13 s (5,445 k-points) and 20 s (12,348 k-points) on 16 vCPUs (AMD EPYC).", "r²SCAN+rVV10 single point (3 atoms, 2,916 k-points): 31 s on 4 vCPUs (AMD EPYC).", "Together these used 11 vCPU-minutes."]}}